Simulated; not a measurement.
{"property": "hyperfine couplings of a paramagnetic defect, as ESR and ENDOR would see them", "host": "β-Ga₂O₃", "formula": "Ga2O3", "defect": "In on a site of Ga next to Zn on a site of Ga", "symbol": "In_Ga–Zn_Ga", "charge": 0, "spin_S": "1/2", "lies_on": "site 1 of Ga's 2 kinds (4 O at a mean 1.84 Å in the crystal) and site 2 of Ga's 2 kinds (6 O at a mean 2.00 Å in the crystal)", "method": "Every coupling is calculated by DFT, and not measured, in the plane-wave PAW program VASP 6.6.1 (a patched build), with the tensors as in Szász, Hornos, Marsman and Gali (Phys. Rev. B 88, 075202). Each is under its method's name: the screened hybrid HSE06; DD-PBE0, an unscreened hybrid with a share of 1/ε∞ = 0.265 of exact exchange (with ε∞ from r²SCAN in our DFT code); the meta-GGA r²SCAN; or the GGA PBEsol. With less exact exchange a trapped carrier tends to spread further. The cell has 170 sites, on r²SCAN's lattice from our DFT code, with the Γ point alone, a cutoff of 405 eV and the PAW files Ga_d_GW, In_d, O and Zn_GW. The starting structure and the spin came from an earlier search over sites, shapes and spins, in r²SCAN and HSE06 in our DFT code. HSE06 relaxed it at that spin, aiming at forces under 0.05 eV/Å. Each method was then made self-consistent at that one structure and spin, from HSE06's orbitals. The contact term includes VASP's perturbative term for the core's polarisation at O, which VASP finds with a GGA's potential in every method. It leaves out the frozen core's polarisation at Ga, In and Zn. The calculation is scalar-relativistic, with no spin–orbit coupling, and so has no g shift and no orbital term. It has no vibrations either. Nuclear spins, moments and abundances are from EasySpin's table, after Stone (IAEA INDC(NDS)-0658 and 0650). For Zn the quadrupole moment is from Stone's later table (INDC(NDS)-0833).", "lab_check": "For nuclei other than transition-metal guests' own, the method passed its check against 73 measured couplings of 45 centres: HSE06's median error in a coupling's size was 7%, with 65 within 30%. DD-PBE0's was 7%, r²SCAN's 10% and PBEsol's 19%. HSE06's median error in 16 measured quadrupole couplings' sizes was 8%, and 58 of 71 centres had the point group of their source's model. Signs weren't checked, and many of the measured values were read from abstracts or from others' tables. Another 8 measured centres have no finished calculation.", "known_error": "In tests in HSE06 on a few centres, the largest coupling of the atom with the most spin changed by up to 7% in a cell twice as large (5 centres, in SiC, AlN, Si₃N₄ and HfO₂), by up to 3% with a higher cutoff and finer grids (9 centres), and by under 1% when relaxed further (10). In the first two of those tests, weaker couplings changed by up to 11% and 6%. All of those were at the Γ point. For five more centres in smaller cells of InGaZnO₄, In₂O₃ and ZnO, three of them at a mean-value point, the higher cutoff and finer grids changed none by over 4%. In narrower gaps the spin reaches further, and the errors are larger: for Se⁺ in Si, in PBEsol, 512 sites on a mesh changed the nearest Si's coupling by about 20%, and a weaker one by over a factor of two. Each PAW file was tested on a few small radicals or free ions, against all-electron X2C in PySCF in the same functional, with the coupling's operator by our own code. Each isotope below has VASP's error in a for the worst test with s-like spin, and for the worst with pure p or d spin, whose a comes from polarisation alone, where there was such a test. Those errors are percentages of the all-electron HSE06 value, and a positive one lies on the side away from zero. With p or d spin, much of r²SCAN's and PBEsol's difference from HSE06 in a is this error in the core's treatment, so b and the atoms' spins compare the functionals more fairly. The field gradients weren't tested in that way. Quadrupole couplings of B, Zn, Ga, Ge and In may be somewhat off. Searching 61 defects again, with three times the random moves, found a lower state at 7 of their 183 stable charges (4%).", "definitions": "Couplings are for H = S·A·I, with the state's whole spin S, and include the sign of the isotope's magnetic moment. The isotropic part a is the contact term. The axial part b is half of the dipolar principal value of largest size, so an axial tensor has a + 2b along its axis and a − b across it. At g = 2, 28.0 MHz splits a line by 1 mT. Vzz is the electric field gradient's principal value of largest size, and η is |Vxx − Vyy|/|Vzz|. In the methods other than HSE06, b and Vzz are from the principal values whose axes lie nearest to HSE06's. An atom's spin is the net spin, in electrons, of all the space that is nearer to it than to any other atom, so a vacancy's is shared among its neighbours. The parts by angular momentum are those within its PAW sphere, which misses much of a diffuse orbital and can take in some of a neighbour's. Places are in Å from the defect's middle. They and the axes are in the Cartesian frame of the primitive cell below. A small v is a vacancy.", "structure_in_HSE06": {"in_words": "One In lies on a 6-fold site of Ga, with 6 O at 2.07 to 2.20 Å. One Zn lies on a 4-fold site of Ga, with 4 O at 1.88 to 2.02 Å. Those two atoms are 3.35 Å apart.", "atoms_as_element_x_y_z_spin": ["In -1.66 0.00 0.21 0.00", "Zn 1.66 0.00 -0.21 0.02", "O 2.63 -1.60 -0.12 0.02", "O 2.64 1.60 -0.12 0.02", "O 0.27 0.00 1.08 0.00", "O 1.18 0.00 -2.17 0.87", "O -3.70 0.00 -0.16 0.00", "O -1.24 -1.65 -1.02 0.01", "O -1.24 1.65 -1.02 0.01", "O -1.82 1.64 1.67 0.00", "O -1.83 -1.64 1.67 0.00"]}, "spin_on_all_atoms_by_element": {"HSE06": {"Ga": -0.02, "In": 0.0, "O": 1.0, "Zn": 0.02}, "DD-PBE0": {"Ga": -0.02, "In": 0.0, "O": 1.0, "Zn": 0.01}, "r²SCAN": {"Ga": -0.02, "In": 0.0, "O": 0.98, "Zn": 0.04}, "PBEsol": {"Ga": -0.01, "In": 0.0, "O": 0.96, "Zn": 0.05}}, "isotopes": {"⁶⁷Zn": {"I": "5/2", "γ/2π_MHz/T": 2.669, "Q_barn": 0.122, "natural_abundance_percent": 4.1, "tests_on_radicals": {"with s-like spin": {"all_electron_a_in_HSE06_MHz": 577, "VASP's_error_percent": {"HSE06": -2, "r²SCAN": -1, "PBEsol": 0}}, "VASP's_error_in_b_in_HSE06_percent": 3}}, "¹¹⁵In": {"I": "9/2", "γ/2π_MHz/T": 9.386, "Q_barn": 0.77, "natural_abundance_percent": 95.71, "tests_on_radicals": {"with s-like spin": {"all_electron_a_in_HSE06_MHz": 3007, "VASP's_error_percent": {"HSE06": -3, "r²SCAN": 0, "PBEsol": 1}}, "with pure p spin": {"all_electron_a_in_HSE06_MHz": -489, "VASP's_error_percent": {"HSE06": -3, "r²SCAN": 2, "PBEsol": -2}}, "VASP's_error_in_b_in_HSE06_percent": 0}}, "¹⁷O": {"I": "5/2", "γ/2π_MHz/T": -5.774, "Q_barn": -0.0256, "natural_abundance_percent": 0.038, "tests_on_radicals": {"with s-like spin": {"all_electron_a_in_HSE06_MHz": -275, "VASP's_error_percent": {"HSE06": 3, "r²SCAN": 15, "PBEsol": 6}}, "with pure p spin": {"all_electron_a_in_HSE06_MHz": -58.8, "VASP's_error_percent": {"HSE06": 5, "r²SCAN": 69, "PBEsol": 19}}, "VASP's_error_in_b_in_HSE06_percent": 2}}, "⁶⁹Ga": {"I": "3/2", "γ/2π_MHz/T": 10.248, "Q_barn": 0.171, "natural_abundance_percent": 60.108, "tests_on_radicals": {"with s-like spin": {"all_electron_a_in_HSE06_MHz": 1783, "VASP's_error_percent": {"HSE06": -1, "r²SCAN": -3, "PBEsol": 0}}, "with pure p spin": {"all_electron_a_in_HSE06_MHz": -310, "VASP's_error_percent": {"HSE06": 22, "r²SCAN": 31, "PBEsol": 5}}, "VASP's_error_in_b_in_HSE06_percent": -2}}}, "about_the_shells": "No symmetry was imposed on the runs. The approximate point group has those of the crystal's operations that keep the nearby atoms within 0.07 Å (0.2 Å in a flexible network, if its bonds match), and the main spins and their couplings within 15%, in HSE06 or on a mesh if one was run. Spins and tensors are averaged over it, since the supercell and its k-point often have less symmetry than the defect. Where they split like nuclei by more than that, the group found is too low. A shell is the nuclei of one element that lie about as far from the defect's middle and whose principal values match within about 5% of the largest, by symmetry or by chance. Its values are their mean, and its place, neighbours and axis are those of one of them. Only the defect's own atoms, those with the most spin and the most strongly coupled are given, and none that lies nearly as close to the defect's image in the next cell. The values are for one frozen structure, whose spin can be gathered on fewer atoms than ESR finds. A real centre that hops or tunnels between like distortions shows their average, and one on another of the host's sites may differ.", "approximate_point_group": "Cs", "shells": [{"nucleus": "⁶⁷Zn", "count": 1, "role": "the defect's own", "place_Å": "1.66 0.00 -0.21", "from_the_nearest_atom_with_the_most_spin_Å": 2.02, "neighbours": "4 O at 1.88 to 2.02 Å", "spin_on_each_atom": {"HSE06": 0.017, "DD-PBE0": 0.015, "r²SCAN": 0.042, "PBEsol": 0.05}, "spin_in_its_sphere_in_HSE06": {"s": -0.005, "p": -0.005, "d": 0.027}, "isotropic_a_MHz": {"HSE06": -19.8, "DD-PBE0": -19.2, "r²SCAN": -26.4, "PBEsol": -18.6}, "axial_b_MHz": {"HSE06": 3.26, "DD-PBE0": 3.11, "r²SCAN": 5.33, "PBEsol": 5.27}, "principal_values_in_HSE06_MHz": [-23.9, -22.2, -13.3], "axis_of_b_in_HSE06": "-0.21 0.00 0.98", "quadrupole_coupling_eQVzz/h_MHz": {"HSE06": 23.2, "DD-PBE0": 23.3, "r²SCAN": 21.7, "PBEsol": 17.9}, "η_in_HSE06": 0.4}, {"nucleus": "¹¹⁵In", "count": 1, "role": "the defect's own", "place_Å": "-1.66 0.00 0.21", "from_the_nearest_atom_with_the_most_spin_Å": 3.7, "neighbours": "6 O at 2.07 to 2.20 Å", "spin_on_each_atom": {"HSE06": 0.0, "DD-PBE0": 0.0, "r²SCAN": 0.0, "PBEsol": 0.0}, "isotropic_a_MHz": {"HSE06": -6.11, "DD-PBE0": -5.51, "r²SCAN": -14.1, "PBEsol": -15.9}, "axial_b_MHz": {"HSE06": -0.24, "DD-PBE0": -0.23, "r²SCAN": -0.52, "PBEsol": -0.72}, "principal_values_in_HSE06_MHz": [-6.6, -6.07, -5.66], "quadrupole_coupling_eQVzz/h_MHz": {"HSE06": 123, "DD-PBE0": 123, "r²SCAN": 116, "PBEsol": 116}, "η_in_HSE06": 0.28}, {"nucleus": "¹⁷O", "count": 1, "role": "the one with the most spin in HSE06", "place_Å": "1.18 0.00 -2.17", "neighbours": "1 Zn at 2.02 Å and 2 Ga at 2.05 Å", "spin_on_each_atom": {"HSE06": 0.869, "DD-PBE0": 0.88, "r²SCAN": 0.731, "PBEsol": 0.55}, "spin_in_its_sphere_in_HSE06": {"s": 0.013, "p": 0.692}, "isotropic_a_MHz": {"HSE06": -51.5, "DD-PBE0": -52.8, "r²SCAN": -91.1, "PBEsol": -22.8}, "core's_part_of_a_in_HSE06_MHz": 110, "axial_b_MHz": {"HSE06": -128, "DD-PBE0": -130, "r²SCAN": -110, "PBEsol": -79.5}, "principal_values_in_HSE06_MHz": [-308, 76.8, 76.3], "axis_of_b_in_HSE06": "0.99 0.00 0.10", "quadrupole_coupling_eQVzz/h_MHz": {"HSE06": -13.6, "DD-PBE0": -13.9, "r²SCAN": -10.9, "PBEsol": -6.44}, "η_in_HSE06": 0.01}, {"nucleus": "⁶⁹Ga", "count": 2, "place_Å": "1.49 -1.60 -3.41", "from_the_nearest_atom_with_the_most_spin_Å": 2.05, "neighbours": "6 O at 1.92 to 2.08 Å", "spin_on_each_atom": {"HSE06": -0.006, "DD-PBE0": -0.006, "r²SCAN": -0.007, "PBEsol": -0.005}, "spin_in_its_sphere_in_HSE06": {"s": -0.003, "p": -0.006}, "isotropic_a_MHz": {"HSE06": -50.8, "DD-PBE0": -50.4, "r²SCAN": -50.2, "PBEsol": -49.1}, "axial_b_MHz": {"HSE06": -0.64, "DD-PBE0": -0.64, "r²SCAN": -0.91, "PBEsol": -0.62}, "principal_values_in_HSE06_MHz": [-52.1, -50.6, -49.8], "axis_of_b_in_HSE06": "-0.17 0.70 0.70", "quadrupole_coupling_eQVzz/h_MHz": {"HSE06": 14.9, "DD-PBE0": 15.1, "r²SCAN": 12.9, "PBEsol": 11.2}, "η_in_HSE06": 0.48}, {"nucleus": "¹⁷O", "count": 2, "place_Å": "3.36 -1.51 -3.00", "from_the_nearest_atom_with_the_most_spin_Å": 2.78, "neighbours": "3 Ga at 1.84 to 1.92 Å", "spin_on_each_atom": {"HSE06": 0.019, "DD-PBE0": 0.019, "r²SCAN": 0.023, "PBEsol": 0.034}, "spin_in_its_sphere_in_HSE06": {"s": 0.001, "p": 0.018}, "isotropic_a_MHz": {"HSE06": -2.54, "DD-PBE0": -2.75, "r²SCAN": -2.17, "PBEsol": -0.71}, "core's_part_of_a_in_HSE06_MHz": 2.97, "axial_b_MHz": {"HSE06": -3.93, "DD-PBE0": -3.81, "r²SCAN": -4.44, "PBEsol": -5.69}, "principal_values_in_HSE06_MHz": [-10.4, 1.42, 1.36], "axis_of_b_in_HSE06": "0.71 -0.48 -0.52", "quadrupole_coupling_eQVzz/h_MHz": {"HSE06": 6.85, "DD-PBE0": 6.85, "r²SCAN": 6.59, "PBEsol": 6.39}, "η_in_HSE06": 0.11}, {"nucleus": "¹⁷O", "count": 2, "place_Å": "2.63 -1.60 -0.12", "from_the_nearest_atom_with_the_most_spin_Å": 2.98, "neighbours": "2 Ga at 1.80 to 1.88 Å and 1 Zn at 1.88 Å", "spin_on_each_atom": {"HSE06": 0.019, "DD-PBE0": 0.017, "r²SCAN": 0.038, "PBEsol": 0.05}, "spin_in_its_sphere_in_HSE06": {"p": 0.017}, "isotropic_a_MHz": {"HSE06": -2.59, "DD-PBE0": -2.61, "r²SCAN": -5.31, "PBEsol": -2.43}, "core's_part_of_a_in_HSE06_MHz": 2.84, "axial_b_MHz": {"HSE06": -3.68, "DD-PBE0": -3.43, "r²SCAN": -6.71, "PBEsol": -5.45}, "principal_values_in_HSE06_MHz": [-9.96, 1.15, 1.03], "axis_of_b_in_HSE06": "-0.44 0.68 -0.58", "quadrupole_coupling_eQVzz/h_MHz": {"HSE06": 6.22, "DD-PBE0": 6.2, "r²SCAN": 6.24, "PBEsol": 6.17}, "η_in_HSE06": 0.42}, {"nucleus": "⁶⁹Ga", "count": 2, "place_Å": "4.36 -3.04 -2.71", "from_the_nearest_atom_with_the_most_spin_Å": 4.44, "neighbours": "4 O at 1.83 to 1.87 Å", "spin_on_each_atom": {"HSE06": 0.0, "DD-PBE0": 0.001, "r²SCAN": 0.0, "PBEsol": 0.0}, "spin_in_its_sphere_in_HSE06": {"p": 0.001, "d": 0.001}, "isotropic_a_MHz": {"HSE06": -3.32, "DD-PBE0": -2.92, "r²SCAN": -6.23, "PBEsol": -6.87}, "axial_b_MHz": {"HSE06": 0.74, "DD-PBE0": 0.73, "r²SCAN": 0.68, "PBEsol": 0.59}, "principal_values_in_HSE06_MHz": [-4.2, -3.91, -1.84], "axis_of_b_in_HSE06": "-0.54 0.82 -0.19", "quadrupole_coupling_eQVzz/h_MHz": {"HSE06": -15.1, "DD-PBE0": -15.2, "r²SCAN": -14.5, "PBEsol": -14.3}, "η_in_HSE06": 0.93}, {"nucleus": "⁶⁹Ga", "count": 2, "place_Å": "4.48 -1.54 0.20", "from_the_nearest_atom_with_the_most_spin_Å": 4.35, "neighbours": "6 O at 1.88 to 2.10 Å", "spin_on_each_atom": {"HSE06": 0.0, "DD-PBE0": 0.0, "r²SCAN": 0.0, "PBEsol": 0.001}, "isotropic_a_MHz": {"HSE06": -3.7, "DD-PBE0": -3.47, "r²SCAN": -7.22, "PBEsol": -7.24}, "axial_b_MHz": {"HSE06": 0.3, "DD-PBE0": 0.28, "r²SCAN": 0.69, "PBEsol": 0.95}, "principal_values_in_HSE06_MHz": [-4.11, -3.9, -3.1], "axis_of_b_in_HSE06": "0.96 -0.14 0.25", "quadrupole_coupling_eQVzz/h_MHz": {"HSE06": -17.4, "DD-PBE0": -17.5, "r²SCAN": -16.5, "PBEsol": -16.3}, "η_in_HSE06": 0.95}], "agreement_between_methods": {"about": "Each is against HSE06. The overlap is 1 − Σ|s − s′|/Σ(|s| + |s′|) over all atoms, and is 1 where their spins are the same. The counts and the mean are over the shells above that have a principal value of 5 MHz or more in HSE06, and the mean is of the changes' sizes, in the principal value whose axis lies nearest to that of HSE06's largest. DD-PBE0 has nearly HSE06's share of exact exchange in this host, so their agreement is little test.", "DD-PBE0": {"overlap_of_the_atoms'_spins": 0.99, "shells_with_the_same_sign_of_a": "6 of 6", "same_strongest_shell": true, "mean_change_in_the_largest_principal_value_percent": 3}, "r²SCAN": {"overlap_of_the_atoms'_spins": 0.87, "shells_with_the_same_sign_of_a": "6 of 6", "same_strongest_shell": true, "mean_change_in_the_largest_principal_value_percent": 45}, "PBEsol": {"overlap_of_the_atoms'_spins": 0.69, "shells_with_the_same_sign_of_a": "6 of 6", "same_strongest_shell": true, "mean_change_in_the_largest_principal_value_percent": 45}}, "host_crystal": {"space_group": "C2/m", "primitive_cell_Å": ["0.0000 3.0398 0.0000", "-1.3888 0.0000 5.6410", "6.1283 -1.5199 0.0022"], "supercell_matrix": [[-2, -2, -1], [-4, 1, 0], [1, -1, -2]], "nearest_image_Å": 12.6}, "run_times": ["a rough start in PBEsol or PBEsol+U, an HSE06 relaxation, and the couplings in HSE06 and then in the three other methods, in VASP (170 atoms): 8,407 s on 32 vCPUs (AMD EPYC)."]}